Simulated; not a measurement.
{"material": "amorphous SiO₂/largely crystalline HfO₂ with an oxide layer of 75% Nb and 25% Ta", "family": "dipole layers between amorphous silica and largely crystalline hafnia", "design": {"dopant": "Ta", "codopant": "Nb", "share": 75}, "added_cations_1e14_per_cm2": {"Nb": 5.44, "Ta": 1.81}, "method": "Learned potentials made this structure. NEP89 quenched the two films, and PET-MAD relaxed them, and then, with every mass set to 25 u, melted the middle of the stack at 5000 K, held it at 3200 K for 4.5 ps, cooled it to 1400 K in 9 ps and then to 100 K, and relaxed it. r²SCAN at 500 eV (PAW, Γ point, dipole correction) then relaxed it for up to 12 steps, towards 0.12 eV/Å. Atoms tagged 0 stayed where the potentials put them, and those tagged 2 moved as one body. The undoped stacks' and crystalline oxides' values were calculated beforehand in the DFT code, with the same PAW files. A threshold shift is the vacuum step of a blank, which is the same stack with a layer of HfO₂, less this stack's.", "check_against_measurements": "This method missed its check: for six elements, differences between mean shifts were 0.32 V off, where 0.25 was allowed and predicting no change gives 0.44. That supports a large change's direction, and not its size. The other quantities are unchecked. No measured shift was compared for Nb.", "limits": "There is no silicon channel, gate metal or fixed charge, and the layer was put at the interface by hand. The potentials have no explicit long-range electrostatics. PET-MAD's energies favour large dipoles more than r²SCAN's do, so it probably exaggerates differences between layers. The slab's free faces can set its gap. The melt's height is fixed by an assumed volume for each oxide, which the added thickness mostly repeats.", "note": "This is one small glass. Its step scatters from glass to glass by 0.6 to 1.2 V, depending on the layer, so only the mean of many is a prediction. A state's shares are as the DFT code divides it among the atoms, and another division would give other shares.", "zero_of_the_shifts": "The blank only adds HfO₂ to HfO₂, which should shift nothing, yet its vacuum step lies 0.26 ± 0.05 V from that of the stack with no layer, for an unknown cause. So the zero of these shifts is unsure by about that much, and those from the blank were mostly more negative than the measured ones.", "threshold_shift_of_all_cells_V": {"mean": -0.292, "standard_error": 0.065, "cells": 128, "mean_from_the_stack_with_no_layer": -0.027}, "r2SCAN": {"vacuum_step_hafnia_less_silica_eV": -1.526, "slab_gap_eV": 3.378, "highest_filled_state_shares": {"O": 0.94, "Si": 0.0, "Hf": 0.04, "Nb": 0.01, "Ta": 0.01}, "lowest_empty_state_shares": {"O": 0.33, "Si": 0.01, "Hf": 0.03, "Nb": 0.55, "Ta": 0.09}, "threshold_shift_V": 0.033, "largest_force_left_eV_per_angstrom": 0.119, "dopants": {"Nb": {"effective_coordination_number": 4.63, "oxygen_bond_angstrom": 1.923, "share_of_its_oxygens_on_Si": 0.17, "share_of_its_oxygens_on_Hf": 0.43}, "Ta": {"effective_coordination_number": 5.6, "oxygen_bond_angstrom": 1.967, "share_of_its_oxygens_on_Si": 0.0, "share_of_its_oxygens_on_Hf": 0.75}}, "Si_O_Si_bridges": 46, "oxygens_on_one_Si": 4, "O_O_bonds": 0}, "HSE06_on_that_structure": {"vacuum_step_hafnia_less_silica_eV": -1.661, "slab_gap_eV": 4.442}, "structure_from_the_learned_potentials": {"cell_angstrom": [10.5, 10.5, 30.0], "elements": "O Si Si O O Si Si O O Si O O Si O O O O O Si O O O O O O O O O Si O O Si O O O Si Si O O O Si O O O Si O O Si O O Si Si Si O Si O O O O Si O O Si Si Si O Si Si O O O O Hf Hf O Hf Hf O O O Hf Hf O O O O O O O O O O Hf O O O Hf Hf Hf O O O O O O Hf O Hf O O O O O O O O O Hf Hf Hf O O O Hf O O O Hf O O Hf Hf Hf O O Hf O O Hf O O Hf O Hf O Nb O Nb O O O Ta O O O O O Nb O O O Nb O O Ta Nb O O O Nb O O", "tags": "1000101111101001001100001010101011101111000010000101110001101010001001101211121122121222121222211212211122211212112222212111111212112122221111221111111111111111111111111111", "positions_angstrom": [[10.111, 0.009, 10.062], [2.773, 7.508, 6.173], [5.548, 6.995, 6.977], [3.584, 1.217, 7.918], [0.644, 1.181, 12.105], [3.217, 6.475, 8.684], [10.311, 4.442, 10.526], [2.425, 3.056, 12.031], [4.486, 10.285, 9.958], [4.468, 10.015, 11.563], [8.2, 2.505, 9.338], [2.497, 7.604, 7.773], [1.492, 2.13, 11.109], [8.548, 8.969, 6.015], [0.393, 4.509, 6.752], [1.048, 5.666, 14.383], [6.854, 7.806, 7.489], [10.115, 5.268, 9.115], [3.829, 1.155, 9.459], [3.434, 8.803, 11.697], [9.142, 8.653, 8.586], [6.147, 5.694, 6.216], [2.276, 0.732, 5.786], [8.913, 0.657, 7.552], [0.597, 3.079, 10.156], [10.33, 0.14, 5.408], [6.61, 0.764, 17.21], [8.212, 4.478, 7.459], [10.066, 0.052, 11.689], [4.796, 1.503, 5.636], [8.944, 4.011, 11.298], [2.027, 4.667, 6.706], [2.896, 6.792, 10.207], [8.586, 0.502, 12.035], [4.856, 2.306, 9.887], [0.05, 9.358, 9.006], [5.255, 3.844, 9.638], [10.184, 9.244, 12.662], [6.057, 9.966, 11.972], [2.37, 1.232, 10.125], [6.69, 4.342, 6.916], [7.545, 0.778, 5.292], [4.416, 7.71, 6.021], [2.776, 3.269, 6.296], [7.153, 0.502, 11.358], [5.593, 3.934, 8.058], [2.401, 5.958, 5.738], [9.656, 5.201, 7.567], [9.346, 6.672, 6.956], [6.87, 2.103, 11.573], [8.824, 0.057, 6.02], [3.632, 4.147, 12.008], [1.504, 5.894, 12.847], [1.096, 8.575, 10.016], [1.202, 10.078, 6.113], [2.55, 5.073, 8.194], [4.798, 6.534, 8.338], [0.615, 5.206, 11.68], [4.09, 4.574, 10.499], [6.364, 1.635, 6.049], [6.6, 4.351, 10.364], [6.475, 1.238, 7.631], [7.683, 3.219, 10.717], [3.366, 1.736, 6.403], [7.773, 1.135, 8.614], [0.888, 9.844, 7.704], [2.195, 7.972, 11.054], [8.456, 7.984, 7.281], [6.737, 3.186, 5.804], [4.735, 3.381, 12.918], [7.313, 0.126, 9.785], [1.851, 8.677, 5.52], [4.592, 3.246, 20.639], [4.601, 2.211, 24.282], [8.094, 2.004, 19.069], [8.04, 3.363, 20.549], [3.066, 0.656, 19.038], [2.85, 1.063, 24.706], [10.166, 6.025, 17.236], [0.325, 10.424, 15.087], [2.848, 10.128, 23.179], [6.353, 10.127, 23.177], [2.756, 2.116, 20.442], [4.601, 3.464, 22.7], [8.9, 7.566, 18.733], [6.353, 8.754, 24.647], [9.851, 8.753, 24.658], [8.112, 8.716, 22.696], [6.442, 7.32, 20.265], [2.848, 6.315, 24.708], [6.334, 9.86, 21.003], [4.601, 0.739, 22.892], [9.848, 4.873, 23.183], [8.1, 5.992, 22.888], [6.352, 1.062, 24.705], [4.657, 9.816, 18.882], [8.135, 8.48, 20.522], [4.6, 7.462, 24.279], [2.688, 5.998, 19.208], [1.092, 8.716, 22.696], [8.103, 3.466, 22.699], [8.15, 4.907, 19.157], [2.79, 4.636, 21.118], [6.32, 2.088, 20.862], [1.1, 0.743, 22.89], [2.847, 4.875, 23.186], [4.599, 5.989, 22.893], [1.298, 8.792, 20.624], [4.752, 2.038, 18.85], [6.352, 3.504, 24.654], [9.826, 4.518, 21.048], [8.103, 0.742, 22.887], [10.159, 2.023, 20.486], [3.087, 7.42, 20.656], [1.099, 3.464, 22.703], [2.846, 8.755, 24.647], [6.35, 6.314, 24.706], [8.103, 2.209, 24.281], [6.35, 4.876, 23.182], [6.198, 5.675, 18.821], [4.602, 8.714, 22.696], [0.984, 4.683, 19.142], [9.346, 6.965, 21.014], [6.466, 0.761, 19.302], [6.308, 4.589, 20.899], [0.915, 7.067, 19.738], [2.583, 2.053, 17.546], [8.102, 7.462, 24.278], [3.102, 7.336, 15.447], [9.846, 3.502, 24.657], [9.76, 0.648, 19.12], [1.138, 3.37, 20.646], [1.097, 7.463, 24.28], [3.008, 9.948, 20.983], [9.847, 6.31, 24.708], [9.851, 10.124, 23.181], [9.85, 1.058, 24.708], [1.098, 5.99, 22.892], [4.767, 8.478, 20.476], [4.603, 7.12, 18.516], [2.736, 10.043, 16.956], [3.871, 8.313, 17.009], [2.85, 3.504, 24.658], [1.1, 2.209, 24.285], [8.755, 7.353, 14.733], [1.477, 6.594, 16.049], [7.084, 6.534, 17.139], [9.561, 9.092, 14.468], [2.861, 4.966, 17.153], [9.914, 9.731, 20.965], [5.844, 4.219, 17.429], [1.508, 0.82, 16.244], [2.432, 1.594, 14.764], [4.329, 4.672, 19.245], [8.053, 10.167, 14.31], [1.481, 7.44, 12.399], [0.03, 1.263, 17.356], [6.752, 10.189, 15.78], [4.355, 3.064, 15.557], [3.889, 0.713, 12.479], [8.087, 9.988, 19.13], [8.698, 7.229, 16.706], [8.453, 9.152, 16.507], [2.182, 7.4, 17.76], [9.845, 5.956, 19.484], [4.176, 1.878, 13.99], [3.059, 5.431, 12.76], [5.584, 8.808, 16.029], [1.202, 10.236, 19.166], [4.106, 3.549, 17.29], [0.403, 8.025, 15.732], [5.538, 0.808, 14.651]]}, "structure_after_r2SCAN": {"cell_angstrom": [10.5, 10.5, 30.0], "elements": "O Si Si O O Si Si O O Si O O Si O O O O O Si O O O O O O O O O Si O O Si O O O Si Si O O O Si O O O Si O O Si O O Si Si Si O Si O O O O Si O O Si Si Si O Si Si O O O O Hf Hf O Hf Hf O O O Hf Hf O O O O O O O O O O Hf O O O Hf Hf Hf O O O O O O Hf O Hf O O O O O O O O O Hf Hf Hf O O O Hf O O O Hf O O Hf Hf Hf O O Hf O O Hf O O Hf O Hf O Nb O Nb O O O Ta O O O O O Nb O O O Nb O O Ta Nb O O O Nb O O", "tags": "1000101111101001001100001010101011101111000010000101110001101010001001101211121122121222121222211212211122211212112222212111111212112122221111221111111111111111111111111111", "positions_angstrom": [[10.157, 0.033, 10.056], [2.773, 7.508, 6.173], [5.548, 6.995, 6.977], [3.584, 1.217, 7.918], [0.613, 1.309, 12.093], [3.217, 6.475, 8.684], [10.325, 4.477, 10.542], [2.496, 3.098, 12.035], [4.5, 10.324, 9.986], [4.47, 10.058, 11.594], [8.209, 2.5, 9.336], [2.497, 7.604, 7.773], [1.531, 2.199, 11.112], [8.548, 8.969, 6.015], [0.393, 4.509, 6.752], [1.138, 5.801, 14.437], [6.854, 7.806, 7.489], [10.115, 5.268, 9.115], [3.83, 1.176, 9.463], [3.407, 8.868, 11.703], [9.142, 8.653, 8.586], [6.147, 5.694, 6.216], [2.276, 0.732, 5.786], [8.913, 0.657, 7.552], [0.678, 3.165, 10.145], [10.33, 0.14, 5.408], [6.706, 0.994, 17.213], [8.212, 4.478, 7.459], [10.1, 0.121, 11.68], [4.796, 1.503, 5.636], [8.966, 3.988, 11.293], [2.027, 4.667, 6.706], [2.908, 6.824, 10.207], [8.591, 0.473, 11.992], [4.835, 2.342, 9.9], [0.05, 9.358, 9.006], [5.266, 3.866, 9.636], [10.301, 9.38, 12.718], [6.064, 9.961, 11.982], [2.38, 1.248, 10.152], [6.69, 4.342, 6.916], [7.545, 0.778, 5.292], [4.416, 7.71, 6.021], [2.776, 3.269, 6.296], [7.151, 0.489, 11.345], [5.593, 3.934, 8.058], [2.401, 5.958, 5.738], [9.656, 5.201, 7.567], [9.346, 6.672, 6.956], [6.876, 2.091, 11.564], [8.824, 0.057, 6.02], [3.665, 4.23, 11.985], [1.509, 5.956, 12.868], [1.084, 8.559, 10.0], [1.202, 10.078, 6.113], [2.55, 5.073, 8.194], [4.798, 6.534, 8.338], [0.586, 5.234, 11.74], [4.107, 4.637, 10.469], [6.364, 1.635, 6.049], [6.618, 4.349, 10.362], [6.475, 1.238, 7.631], [7.694, 3.212, 10.716], [3.366, 1.736, 6.403], [7.773, 1.135, 8.614], [0.888, 9.844, 7.704], [2.197, 8.004, 11.045], [8.456, 7.984, 7.281], [6.737, 3.186, 5.804], [4.809, 3.507, 12.88], [7.31, 0.116, 9.771], [1.851, 8.677, 5.52], [4.72, 3.509, 20.644], [4.726, 2.509, 24.286], [8.207, 2.288, 19.052], [8.187, 3.634, 20.544], [3.189, 0.924, 19.052], [2.975, 1.361, 24.71], [10.276, 6.257, 17.3], [0.455, 10.576, 15.173], [2.973, 10.427, 23.183], [6.478, 10.425, 23.181], [2.868, 2.408, 20.444], [4.726, 3.762, 22.704], [8.998, 7.831, 18.744], [6.478, 9.052, 24.651], [9.976, 9.052, 24.662], [8.237, 9.014, 22.699], [6.561, 7.611, 20.26], [2.973, 6.614, 24.711], [6.45, 10.152, 21.002], [4.726, 1.038, 22.895], [9.973, 5.172, 23.187], [8.225, 6.29, 22.891], [6.477, 1.36, 24.709], [4.748, 10.055, 18.876], [8.257, 8.764, 20.521], [4.725, 7.76, 24.283], [2.815, 6.272, 19.229], [1.217, 9.014, 22.699], [8.228, 3.764, 22.702], [8.281, 5.174, 19.175], [2.902, 4.942, 21.122], [6.461, 2.379, 20.868], [1.225, 1.041, 22.894], [2.972, 5.173, 23.189], [4.724, 6.287, 22.896], [1.413, 9.077, 20.634], [4.874, 2.284, 18.876], [6.477, 3.802, 24.657], [9.962, 4.829, 21.059], [8.228, 1.041, 22.891], [10.238, 2.352, 20.492], [3.208, 7.722, 20.652], [1.224, 3.763, 22.707], [2.971, 9.053, 24.651], [6.475, 6.612, 24.71], [8.228, 2.508, 24.284], [6.475, 5.174, 23.186], [6.298, 5.917, 18.843], [4.726, 9.012, 22.699], [1.114, 4.96, 19.149], [9.482, 7.274, 21.032], [6.599, 1.044, 19.3], [6.42, 4.874, 20.883], [1.045, 7.35, 19.748], [2.715, 2.31, 17.557], [8.227, 7.76, 24.282], [3.197, 7.593, 15.45], [9.971, 3.8, 24.661], [9.881, 0.945, 19.135], [1.266, 3.66, 20.657], [1.222, 7.761, 24.284], [3.126, 10.24, 20.991], [9.972, 6.608, 24.711], [9.976, 10.422, 23.184], [9.975, 1.357, 24.712], [1.223, 6.288, 22.895], [4.893, 8.765, 20.492], [4.716, 7.351, 18.512], [2.836, 10.295, 16.984], [3.976, 8.568, 17.025], [2.975, 3.803, 24.662], [1.224, 2.507, 24.289], [8.819, 7.572, 14.759], [1.615, 6.791, 16.07], [7.194, 6.755, 17.156], [9.655, 9.29, 14.518], [2.974, 5.237, 17.128], [10.034, 10.037, 20.97], [5.955, 4.448, 17.45], [1.607, 1.066, 16.272], [2.53, 1.794, 14.773], [4.427, 4.915, 19.244], [8.191, 10.446, 14.352], [1.467, 7.483, 12.382], [0.137, 1.557, 17.375], [6.878, 10.405, 15.798], [4.452, 3.273, 15.544], [3.947, 0.777, 12.522], [8.22, 10.274, 19.128], [8.811, 7.434, 16.732], [8.547, 9.367, 16.535], [2.287, 7.655, 17.761], [9.973, 6.239, 19.502], [4.266, 2.023, 13.974], [3.064, 5.497, 12.74], [5.681, 9.04, 16.035], [1.317, 10.518, 19.182], [4.214, 3.795, 17.261], [0.474, 8.178, 15.753], [5.646, 1.016, 14.651]]}, "run_times": ["melt and quench of 2 cells with the learned potential PET-MAD, 64 runs (172 atoms): 2,526 to 6,703 s each on 4 vCPUs (AMD EPYC, Intel Xeon).", "r²SCAN relaxation, 128 runs (172 atoms): 105 to 1,336 s each on 16 vCPUs (AMD EPYC, Intel Xeon).", "HSE06 single point, 4 runs (172 atoms): 536 to 884 s each on 16 vCPUs (AMD EPYC)."]}